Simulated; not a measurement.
{"formula": "LaAuIn", "space_group": "P-62m", "property": "vacancy", "of": {"defect": "In vacancy", "charge": 0}, "method": {"name": "r²SCAN supercell, relaxed in a fixed cell", "program": "dft", "known_error": "In 25 pure metals the vacancy's energy was 0.3 eV from the measured one on average and up to 1.1 eV off; no alloy or metallic compound was checked, and of magnetic compounds only two oxides, whose O vacancies were 0.3 and 0.9 eV too high."}, "notes": ["It is in a supercell of 54 atoms that repeats every 11.6 Å.", "Its cell was run without spin, so no moment was looked for.", "In the compound the chemical potential of In is at most its element's, and wherever it is lower, the vacancy costs less by as much.", "The values leave out spin–orbit coupling."], "caution": "The crystal's structure or ground state is in some doubt; see the notes after the results.", "values": {"formation_energy_with_its_atom_put_in_its_element_eV": 1.81, "the_same_with_no_atom_moved_eV": 1.95, "element_as": "tetragonal In (space group I4/mmm)", "change_of_net_moment_muB": null}, "structure": {"cell": {"a": 7.835, "c": 4.305}, "sites": [["La", "3f", 0.4143, 0, 0], ["Au", "1a", 0, 0, 0], ["Au", "2d", "1/3", "2/3", 0.5], ["In", "3g", 0.7546, 0, 0.5]], "relaxed_in": "r²SCAN", "starting_structure": "a measured one from the Crystallography Open Database"}, "ground_state": {"method": "r²SCAN", "program": "dft", "energy_above_hull_meV_per_atom": 0, "magnetic_order": "none"}, "notes_on_the_results": {"notes": ["Relaxing moves the nearest atoms: 4 Au by 0.07 Å outwards on average; 2 In by under 0.01 Å; 2 La by 0.04 Å inwards.", "A learned potential (PET-OMat) gave DFT its first guess. It also pushed the atoms around this vacancy to look for other minima, and the lowest that it reached in that way led DFT to a higher form. Also relaxed: the same site from a pushed guess, 0.18 eV higher (its largest move is Au's 3.02 Å and its shortest new contact is Au–Au at 2.99 Å). That comparison is only on the relaxation's coarser k-points.", "The remaining notes are on the crystal's structure and ground state.", "Learned potentials relaxed some other structures of this formula and put them higher, and DFT didn't calculate them, so one may still be lower."]}, "run_times": {"this_property": ["The learned potential PET-OMat, relaxations of a supercell with a vacancy (53 atoms, 1 defect position): 29 s on 16 vCPUs (AMD EPYC).", "r²SCAN relaxation in a fixed cell, 3 runs (3×3×3 k-mesh): from 94 s (54 atoms, 4 steps) to 1.8 min (53 atoms, 5 steps) on 16 vCPUs (AMD EPYC), summing to 4.9 min.", "r²SCAN single point, 2 runs (9 atoms): 23 s (162 k-points) and 59 s (750 k-points) on 4 vCPUs (AMD EPYC).", "r²SCAN single point, 2 runs (53 atoms): 56 s (3×3×3 k-mesh) and 3.6 min (5×5×5 k-mesh) on 16 vCPUs (AMD EPYC).", "Together these used 2.7 vCPU-hours.", "Its runs, timed or not, include those on the perfect crystal, but not any shared ones behind its element's energy."]}}